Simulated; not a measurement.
{"formula": "Fe5NiPt6", "space_group": "Cmmm", "property": "orbital make-up of the electronic states", "method": {"name": "r²SCAN, with Löwdin's projections of the states", "program": "our DFT code", "known_error": "In our tests on 61 crystals, our DFT code and VASP agreed within 0.05 eV on a centre and 1 point on a share nine times in ten, but another choice of orbitals often changes a share by 10 to 60% of itself, and typically moves a centre by 0.1 eV, or by 0.3 for an early metal's d and 0.7 for a metal's p."}, "notes": ["Our DFT code projects the states on free atoms' orbitals, made orthogonal by Löwdin's method, and our own script averages over energy, so counts and shares are approximate.", "A shell's centre is the mean energy of the middle 80% of its filled states, over all its element's atoms, and its marks are the means around their 10% and 90% points. Its count includes its share of the bonds, so a formally empty shell has one too.", "Energies are from the Fermi level, and states are counted down to −12 eV. A shell may have gaps between its marks, so its centre is a mean and needn't be a level. Weight in a distant band can pull a mark far out, and the centre too.", "Densities of states are of both spins, and are converged to about 5%, except beside narrow peaks and in dips. Those at the Fermi level are averaged over about 0.1 eV, so beside a steep edge they take in its tail.", "The rest of the states lies in shells that aren't named, such as most elements' outer s, or in no orbital, as between the atoms. Most metals' empty p shells aren't projected on, so their neighbours' counts and shares take in part of that weight.", "These states are calculated without spin–orbit coupling, which would split Pt 5d.", "The remaining notes are on the crystal's structure and ground state.", "r²SCAN puts the magnetic metals Cr, Fe and Co too low in energy beside many of their compounds, so one that has been made can seem unstable, most of all where that element is among its competing phases.", "r²SCAN can give a metal moments that are too large, or that the real one lacks, and can choose the wrong order."], "values": {"filled_shells": {"Fe 3d": {"electrons_per_atom": 6.5, "centre_eV": -3.58, "lower_mark_eV": -5.8, "upper_mark_eV": -1.0}, "Ni 3d": {"electrons_per_atom": 8.8, "centre_eV": -2.02, "lower_mark_eV": -4.3, "upper_mark_eV": -0.8}, "Pt 5d": {"electrons_per_atom": 9.0, "centre_eV": -3.88, "lower_mark_eV": -6.2, "upper_mark_eV": -1.5}}, "states_at_the_fermi_level_per_eV_per_atom": 0.46, "mean_states_per_eV_per_atom_in_ranges_from_the_fermi_level": {"−1.5 to 0 eV": 0.91, "−0.3 to 0 eV": 0.56, "0 to 0.3 eV": 0.57, "0 to 1.5 eV": 0.88}, "shares_at_the_fermi_level_percent": {"Fe 3d": 44, "Pt 5d": 22, "Ni 3d": 15, "the rest": 19}, "states_at_the_fermi_level_per_eV_per_atom_of_its_element": {"Fe 3d": 0.48, "Ni 3d": 0.83, "Pt 5d": 0.2}}, "structure": {"cell": {"a": 3.876, "b": 11.632, "c": 7.356}, "sites": [["Fe", "2a", 0, 0, 0], ["Fe", "4i", 0, 0.3273, 0], ["Fe", "4j", 0, 0.3417, 0.5], ["Ni", "2d", 0, 0, 0.5], ["Pt", "4l", 0, 0.5, 0.2464], ["Pt", "8n", 0, 0.1664, 0.2579]], "relaxed_in": "r²SCAN", "starting_structure": "a calculated one from the Alexandria database"}, "ground_state": {"method": "r²SCAN", "program": "our DFT code", "energy_above_hull_meV_per_atom": 1, "magnetic_order": "ferromagnetic"}, "notes_on_the_results": {"notes": ["Within 1.5 eV of the Fermi level the density of states, per eV and atom and averaged over about 0.1 eV, is highest (1.52) at −1.40 eV. Within 1.5 eV of the Fermi level it is lowest (0.46) at the Fermi level."]}, "run_times": {"this_property": ["Our DFT code, r²SCAN single point with density of states (12 atoms, 500 k-points, 2,916-point k-mesh for the density of states, spin-polarised): 2.0 min on 16 vCPUs (AMD EPYC)."]}}